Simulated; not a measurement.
{"formula": "CdReF6", "space_group": "R-3", "property": "orbital make-up of the electronic states", "method": {"name": "r²SCAN, with Löwdin's projections of the states", "program": "our DFT code", "known_error": "In our tests on 61 crystals, our DFT code and VASP agreed within 0.05 eV on a centre and 1 point on a share nine times in ten, but another choice of orbitals often changes a share by 10 to 60% of itself, and typically moves a centre by 0.1 eV, or by 0.3 for an early metal's d and 0.7 for a metal's p."}, "notes": ["Our DFT code projects the states on free atoms' orbitals, made orthogonal by Löwdin's method, and our own script averages over energy, so counts and shares are approximate.", "A shell's centre is the mean energy of the middle 80% of its filled states, over all its element's atoms, and its marks are the means around their 10% and 90% points. Its count includes its share of the bonds, so a formally empty shell has one too.", "What a shell has below the lowest energy that is counted, as in the 2s bands of N, O and F, is left out, so its count can be short.", "In our tests against measurement (in arXiv:1505.05245 and arXiv:2007.11150), r²SCAN put the d states of Zn and Cd 1.6 to 3.2 eV too high.", "Energies are from the valence-band top, and states are counted down to −12 eV, or −17 for Cd 4d. A shell may have gaps between its marks, so its centre is a mean and needn't be a level. Weight in a distant band can pull a mark far out, and the centre too.", "The shares of the highest filled and the lowest empty state are means over any states that are degenerate with them. Those within 0.3 eV can differ, since a flatter band nearby can outweigh that state.", "The rest of the states lies in shells that aren't named, such as most elements' outer s, or in no orbital, as between the atoms. Most metals' empty p shells aren't projected on, so their neighbours' counts and shares take in part of that weight.", "These states are calculated without spin–orbit coupling, which would split Re 5d.", "The remaining notes are on the crystal's structure and ground state.", "With spin–orbit coupling a gap in r²SCAN is usually too narrow, so it needn't be nearer the real one than the gap without.", "The magnetic orders were compared without spin–orbit coupling, which is strong on Re, and can change which is lowest.", "r²SCAN can choose the wrong magnetic order, or give one to a crystal that really has none."], "caution": "The crystal's structure or ground state is in some doubt; see the notes after the results.", "values": {"filled_shells": {"Cd 4d": {"electrons_per_atom": 9.9, "centre_eV": -7.64, "lower_mark_eV": -8.6, "upper_mark_eV": -5.0}, "Re 5d": {"electrons_per_atom": 4.3, "centre_eV": -3.35, "lower_mark_eV": -7.5, "upper_mark_eV": 0.0}, "F 2p": {"electrons_per_atom": 5.6, "centre_eV": -5.17, "lower_mark_eV": -7.4, "upper_mark_eV": -3.9}}, "shares_within_0.3_eV_of_the_valence_band_top_percent": {"Re 5d": 68, "F 2p": 29, "the rest": 3}, "shares_within_0.3_eV_of_the_conduction_band_bottom_percent": {"Re 5d": 79, "F 2p": 15, "the rest": 6}, "shares_of_the_highest_filled_state_percent": {"Re 5d": 68, "F 2p": 30, "the rest": 2}, "shares_of_the_lowest_empty_state_percent": {"Re 5d": 75, "F 2p": 10, "the rest": 15}}, "structure": {"cell": {"a": 5.205, "c": 14.893}, "sites": [["Cd", "3a", 0, 0, 0], ["Re", "3b", 0, 0, 0.5], ["F", "18f", 0.0069, 0.3075, 0.5776]], "relaxed_in": "r²SCAN", "starting_structure": "a calculated one, made by putting other elements into a structure from the Materials Project or the Crystallography Open Database and relaxing it with the learned potential PET-OMat"}, "ground_state": {"method": "r²SCAN", "program": "our DFT code", "energy_above_hull_meV_per_atom": 0, "magnetic_order": "antiferromagnetic"}, "notes_on_the_results": {"notes": ["The remaining notes are on the crystal's structure and ground state.", "Without a U, the gap in r²SCAN of a compound with moments on an open d shell can be several times too narrow."]}, "run_times": {"this_property": ["Our DFT code, r²SCAN single point with density of states (16 atoms, 90 k-points, 924-point k-mesh for the density of states, spin-polarised): 42 s on 16 vCPUs (AMD EPYC)."]}}